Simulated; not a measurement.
{"formula": "Nb3Ge", "space_group": "Pm-3n", "property": "core-level shift in X-ray photoemission", "of": {"line": "Ge 3d", "reference": "germanium, in space group 227"}, "method": {"name": "r²SCAN without spin–orbit coupling, with a core electron lifted to the Fermi level on one atom in a supercell of 32 atoms, and the valence electrons relaxed (ΔSCF). Our own script subtracts the reference crystal's result", "program": "VASP 6.6.1, with our DFT code and pydefect 0.10.1 for a charged supercell's images", "known_error": "Our only tests on magnets were ten lines of Fe, Co, Ni, NiO, Co₃Sn₂S₂, CuBi₂O₄ and VN (to which r²SCAN gives moments), of which divalent Cu's lay 1.5 eV below the measured one, and the others from 0.7 below to 0.4 above, while in ionic oxides without moments most lines were about 1 eV too high."}, "notes": ["The reference is counted from its valence band's top, so the shift is higher than it would be from its Fermi level, by up to its gap. The reference's hole is corrected for its periodic images, and that is subtracted with it.", "A positive shift is a higher binding energy than the reference's. The initial-state part is from the level's depth in the ground state, and the screening part is positive where the hole is screened less well than in the reference. Satellites, vibrations and surfaces are left out.", "The level's depth is from the crystal's own cell, and the screening part from two runs of the supercell with the same settings, with the hole and without. There the hole's atom is a species of its own, and the others may have softer PAW files.", "The reference was calculated at its measured structure.", "The remaining notes are on the crystal's structure and ground state.", "A real form can lie above another if it is made at high pressure or temperature. DFT can also misrank two forms, as r²SCAN puts rutile above anatase, and hcp Co above bcc."], "caution": "The crystal's structure or ground state is in some doubt; see the notes after the results.", "values": {"binding_energy_from_the_fermi_level_eV": 28.48, "binding_energy_shift_eV": -0.88, "initial_state_part_eV": -0.62, "screening_part_eV": -0.26, "counted_from": "the Fermi level", "reference_counted_from": "the valence band's top"}, "structure": {"cell": {"a": 5.147}, "sites": [["Nb", "6c", 0.25, 0, 0.5], ["Ge", "2a", 0, 0, 0]], "relaxed_in": "r²SCAN", "starting_structure": "a calculated one from the Materials Project"}, "ground_state": {"method": "r²SCAN", "program": "our DFT code", "energy_above_hull_meV_per_atom": 50, "magnetic_order": "ferromagnetic", "kind_of_order_is_decided_in_this_method": false}, "notes_on_the_results": {"notes": ["The spins were started in the crystal's ferromagnetic order. The reference, germanium, is calculated with no moments allowed, so any shift includes what the moments themselves do.", "The remaining notes are on the crystal's structure and ground state.", "Another structure of this formula, one from the Materials Project in space group P4_2/n, lies 42 meV per atom below the crystal.", "The magnetic order is undecided, since the lowest states are too close to rank with confidence. DFT often gives a metal weak moments that the real one lacks, so this one's may not be real."]}, "run_times": {"this_property": ["Our DFT code, r²SCAN DFPT permittivity and Born charges with their ground state (2 atoms, 9×9×9 k-mesh, 9×9×9 k-mesh for the density and further k-points of its own for the field's response): 6 s on 4 vCPUs (AMD EPYC).", "pydefect, image-charge correction: 3 s on 4 vCPUs (AMD EPYC).", "Its runs, timed or not, include those on its reference."]}}